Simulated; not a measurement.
{"material": "amorphous Si₁O₀.₈N₀.₈ on In₂AsP", "family": "amorphous insulators on silicon, germanium and other cubic channels", "design": {"channel": "In2AsP", "host": "Si", "guest": null, "share": 0.2, "nitrogen": 0.5}, "what": "one periodic stack of amorphous Si₁O₀.₈N₀.₈ and In₂AsP(001), with two interfaces", "formula": "In48As20N60O60P20Si69", "method": "A stack is periodic, with two abrupt interfaces on In₂AsP(001), and has no native oxide, interlayer, hydrogen or fixed charge. Both of the channel's faces end in In. The insulator has just enough extra anions to take the electrons of the faces' cut bonds. The channel is an unstrained, ordered cell of eight atoms, and not a random alloy. The insulator was melted and quenched between the faces by the learned potential PET-MAD, with every mass set to 25 u, under restraints that keep the channel whole, its back bonds free of anions, the anions apart and the film unpolarised. Then r²SCAN relaxed it for up to about eight steps at one k-point, with the channel's inner planes held, and lined up the two sides by the potentials at their atoms. The insulator's edges are medians over 5 cells of the glass alone, which PET-MAD quenched and r²SCAN relaxed. They are from PBE0 with 1/ε∞ of exact exchange, in one snapshot of PET-MAD's zero-point and 300 K vibrations. The channel's edges are HSE06's at r²SCAN's lattice, with the valence edge raised as spin–orbit coupling raises r²SCAN's. The code is our DFT code, but for the channel's lattice and spin–orbit shift and the glass's ε∞, which are VASP's.", "check_against_measurements": {"summary": "This method failed its check, against internal photoemission from one group on 12 channels and photoemission from seven groups on silicon. Between channels, a change in the insulator's conduction edge over the channel's valence edge was 0.68 eV off (root mean square), where 0.5 was allowed and predicting no change gives 0.70. A change of insulator was 0.69 eV off for electrons, against 0.64, and 0.87 for holes, against 0.92. Without silica, both were about twice as far off as predicting no change. Against internal photoemission, the conduction edges of insulators other than silica lay 0.5 eV too low on silicon, on average, and 0.5 eV too high on germanium. Barriers for holes were 0.7 eV too high on average, and Al₂O₃'s and HfO₂'s on silicon 0.9 to 2.3 eV too high. Nine of the alloy channels weren't compared, SiGe among them. The channel's gap, which the barrier for electrons subtracts, is unchecked, as are the density, the permittivity and the bonds.", "properties": {}}, "caveats": ["The potential feels no long-range field, and it sets where the ions near the interface end up, and so the interface's dipole. Melting eight pairs again in r²SCAN moved their mean barriers by up to 0.7 eV, and the standard errors leave that out.", "A stack has a gap if r²SCAN gives it over 0.3 eV at its one k-point. The others are averaged in, and the mean is unsound if they are the majority.", "By our own rule, a cell is partly crystallised if its cations' strongest Bragg peak is over half a perfect crystal's. Glassy ones have 0.15 to 0.4 of it, and some lie between.", "The hybrid's gaps of these glasses can miss those of real films by about 2 eV either way. Silica's is 9.9 eV against a measured 8.9 (Afanas'ev and Stesmans, 2000)."], "this_stack": {"electron_barrier_ev": 4.156, "hole_barrier_ev": 1.528, "r2scan_gap_at_one_k_point_ev": 0.21}, "mean_of_all_stacks": {"electron_barrier_ev": 3.92, "hole_barrier_ev": 1.765, "percent_with_a_gap": 50.0}, "partly_crystallised": false, "strongest_bragg_peak_of_the_cations": 0.195, "mean_atom_of_the_channel_faces": {"bonds_to_insulator_anions": 1.812, "bonds_to_insulator_cations": 0.312, "bonds_along_the_face": 0.125, "share_with_under_four_bonds": 0.125}, "largest_force_left_ev_angstrom": 0.147, "quench_ps": 13.8, "structure_from_learned_potential": {"lattice_angstrom": [[12.012, 0.0, 0.0], [0.0, 12.012, 0.0], [0.0, 0.0, 34.984]], "sites_fractional": [["In", 0.0457, 0.0166, 0.4358], ["In", 0.2612, 0.2649, 0.4211], ["In", 0.0108, 0.484, 0.4193], ["In", 0.3088, 0.781, 0.4407], ["In", 0.5453, 0.0207, 0.4158], ["In", 0.788, 0.2707, 0.4242], ["In", 0.543, 0.5061, 0.4263], ["In", 0.7498, 0.7401, 0.4273], ["P", 0.1381, 0.3724, 0.3778], ["As", 0.3875, 0.1312, 0.3837], ["P", 0.1534, 0.8764, 0.3954], ["As", 0.3843, 0.6249, 0.3917], ["P", 0.644, 0.3731, 0.3831], ["As", 0.8992, 0.1169, 0.3887], ["P", 0.6549, 0.8755, 0.3805], ["As", 0.8882, 0.6298, 0.3843], ["In", 0.0067, 0.2478, 0.3413], ["In", 0.2494, 0.0012, 0.3436], ["In", 0.0157, 0.7596, 0.3446], ["In", 0.2573, 0.5131, 0.3426], ["In", 0.5139, 0.2598, 0.341], ["In", 0.7631, 0.0116, 0.3412], ["In", 0.5088, 0.7526, 0.345], ["In", 0.7552, 0.5092, 0.3414], ["P", 0.125, 0.125, 0.3004], ["As", 0.375, 0.375, 0.3004], ["P", 0.125, 0.625, 0.3004], ["As", 0.375, 0.875, 0.3004], ["P", 0.625, 0.125, 0.3004], ["As", 0.875, 0.375, 0.3004], ["P", 0.625, 0.625, 0.3004], ["As", 0.875, 0.875, 0.3004], ["In", 0.004, 0.0, 0.2575], ["In", 0.246, 0.25, 0.2575], ["In", 0.004, 0.5, 0.2575], ["In", 0.246, 0.75, 0.2575], ["In", 0.504, 0.0, 0.2575], ["In", 0.746, 0.25, 0.2575], ["In", 0.504, 0.5, 0.2575], ["In", 0.746, 0.75, 0.2575], ["P", 0.125, 0.375, 0.2146], ["As", 0.375, 0.125, 0.2146], ["P", 0.125, 0.875, 0.2146], ["As", 0.375, 0.625, 0.2146], ["P", 0.625, 0.375, 0.2146], ["As", 0.875, 0.125, 0.2146], ["P", 0.625, 0.875, 0.2146], ["As", 0.875, 0.625, 0.2146], ["In", 0.004, 0.25, 0.1717], ["In", 0.246, 0.0, 0.1717], ["In", 0.004, 0.75, 0.1717], ["In", 0.246, 0.5, 0.1717], ["In", 0.504, 0.25, 0.1717], ["In", 0.746, 0.0, 0.1717], ["In", 0.504, 0.75, 0.1717], ["In", 0.746, 0.5, 0.1717], ["P", 0.125, 0.125, 0.1288], ["As", 0.375, 0.375, 0.1288], ["P", 0.125, 0.625, 0.1288], ["As", 0.375, 0.875, 0.1288], ["P", 0.625, 0.125, 0.1288], ["As", 0.875, 0.375, 0.1288], ["P", 0.625, 0.625, 0.1288], ["As", 0.875, 0.875, 0.1288], ["In", 0.0049, 1.0, 0.0869], ["In", 0.2485, 0.2465, 0.0875], ["In", 0.009, 0.4949, 0.0898], ["In", 0.2505, 0.7537, 0.0828], ["In", 0.5032, 0.9948, 0.0845], ["In", 0.7537, 0.2462, 0.0874], ["In", 0.5005, 0.5098, 0.085], ["In", 0.7409, 0.754, 0.0856], ["P", 0.1206, 0.37, 0.0475], ["As", 0.3604, 0.1111, 0.0437], ["P", 0.1404, 0.9006, 0.0416], ["As", 0.3886, 0.6367, 0.0341], ["P", 0.6472, 0.3927, 0.0474], ["As", 0.876, 0.122, 0.0425], ["P", 0.6272, 0.8744, 0.0359], ["As", 0.8844, 0.6254, 0.0499], ["In", 0.0211, 0.2333, 0.0006], ["In", 0.1923, 0.0684, 0.9851], ["In", 0.0, 0.7772, 0.0149], ["In", 0.2348, 0.5021, 0.0073], ["In", 0.5155, 0.2447, 0.0282], ["In", 0.7351, 0.0232, 0.9969], ["In", 0.5476, 0.7401, 0.9836], ["In", 0.7842, 0.4965, 0.0008], ["Si", 0.586, 0.6705, 0.7622], ["Si", 0.8877, 0.798, 0.6523], ["Si", 0.8394, 0.604, 0.7554], ["O", 0.4447, 0.6279, 0.8945], ["O", 0.0502, 0.3309, 0.5063], ["O", 0.5231, 0.7995, 0.9299], ["N", 0.3858, 0.4012, 0.5349], ["Si", 0.7364, 0.2116, 0.782], ["O", 0.3137, 0.628, 0.6976], ["Si", 0.3736, 0.9815, 0.7629], ["N", 0.712, 0.6192, 0.7669], ["Si", 0.4972, 0.056, 0.5393], ["Si", 0.7352, 0.7977, 0.86], ["Si", 0.7941, 0.381, 0.6144], ["N", 0.9424, 0.1365, 0.653], ["Si", 0.3976, 0.4731, 0.6267], ["Si", 0.6783, 0.0718, 0.4882], ["N", 0.3658, 0.2166, 0.915], ["O", 0.2047, 0.9332, 0.8338], ["N", 0.6155, 0.6306, 0.5895], ["Si", 0.5264, 0.8407, 0.7268], ["O", 0.1416, 0.8113, 0.7177], ["Si", 0.3033, 0.5057, 0.5488], ["N", 0.5958, 0.7741, 0.8521], ["Si", 0.0393, 0.7192, 0.7191], ["Si", 0.1645, 0.4513, 0.9336], ["O", 0.4136, 0.7437, 0.6507], ["O", 0.7382, 0.0133, 0.6455], ["N", 0.0472, 0.3849, 0.9165], ["N", 0.1098, 0.1166, 0.7941], ["O", 0.2455, 0.9568, 0.6727], ["O", 0.4517, 0.3001, 0.7204], ["Si", 0.3326, 0.8565, 0.5439], ["O", 0.5947, 0.7964, 0.5029], ["O", 0.7835, 0.885, 0.7691], ["O", 0.8295, 0.7692, 0.8266], ["N", 0.3377, 0.5064, 0.836], ["Si", 0.8802, 0.8832, 0.5062], ["O", 0.6074, 0.0255, 0.566], ["O", 0.0685, 0.0765, 0.7149], ["N", 0.2266, 0.9801, 0.7553], ["O", 0.8351, 0.3558, 0.5228], ["Si", 0.3776, 0.3386, 0.9399], ["Si", 0.4721, 0.8341, 0.6223], ["O", 0.8903, 0.3301, 0.9727], ["N", 0.6303, 0.4138, 0.5447], ["Si", 0.1493, 0.2409, 0.4967], ["Si", 0.8599, 0.6449, 0.504], ["N", 0.5419, 0.0115, 0.4937], ["Si", 0.6851, 0.9074, 0.6675], ["O", 0.0046, 0.6735, 0.9012], ["N", 0.4759, 0.6619, 0.7947], ["Si", 0.9981, 0.2699, 0.6556], ["Si", 0.7246, 0.3008, 0.5419], ["N", 0.8526, 0.7658, 0.4794], ["N", 0.3669, 0.8241, 0.4981], ["Si", 0.696, 0.5354, 0.5622], ["N", 0.1118, 0.5554, 0.9627], ["O", 0.1908, 0.8598, 0.5463], ["Si", 0.0022, 0.3801, 0.8698], ["Si", 0.594, 0.4114, 0.8985], ["Si", 0.1049, 0.5887, 0.4977], ["N", 0.8968, 0.3835, 0.4499], ["Si", 0.2104, 0.4465, 0.8466], ["Si", 0.3604, 0.0741, 0.9169], ["Si", 0.3374, 0.9267, 0.8451], ["O", 0.6466, 0.3117, 0.9268], ["Si", 0.1438, 0.3296, 0.7242], ["O", 0.5762, 0.8155, 0.7716], ["O", 0.7495, 0.9318, 0.8692], ["O", 0.6883, 0.6317, 0.9698], ["Si", 0.9462, 0.0813, 0.6975], ["Si", 0.1571, 0.1031, 0.7485], ["O", 0.6668, 0.5245, 0.9063], ["N", 0.2772, 0.1209, 0.6099], ["O", 0.6237, 0.1577, 0.9845], ["Si", 0.6157, 0.6623, 0.4981], ["O", 0.107, 0.6049, 0.7238], ["O", 0.9804, 0.73, 0.6767], ["Si", 0.4905, 0.7544, 0.8879], ["N", 0.371, 0.9905, 0.5525], ["N", 0.2978, 0.9964, 0.9489], ["O", 0.6811, 0.1167, 0.4446], ["N", 0.2619, 0.3858, 0.9616], ["Si", 0.9355, 0.3517, 0.7438], ["Si", 0.3085, 0.1165, 0.5625], ["O", 0.6897, 0.6082, 0.6613], ["N", 0.2269, 0.2191, 0.736], ["N", 0.7366, 0.6162, 0.5237], ["O", 0.9553, 0.8265, 0.5429], ["O", 0.6988, 0.0887, 0.7686], ["O", 0.8696, 0.1134, 0.8857], ["Si", 0.9082, 0.3904, 0.9316], ["N", 0.3899, 0.8841, 0.7263], ["N", 0.9412, 0.7407, 0.9624], ["N", 0.0088, 0.3104, 0.7037], ["N", 0.3791, 0.5543, 0.5883], ["N", 0.9616, 0.5474, 0.5046], ["N", 0.9319, 0.7125, 0.7543], ["N", 0.6032, 0.3832, 0.8531], ["O", 0.3324, 0.3574, 0.6266], ["O", 0.1031, 0.7276, 0.4952], ["Si", 0.2477, 0.8932, 0.7142], ["Si", 0.4957, 0.8739, 0.4846], ["N", 0.2203, 0.2032, 0.5381], ["Si", 0.4389, 0.6485, 0.6828], ["O", 0.687, 0.3991, 0.6417], ["Si", 0.5684, 0.2208, 0.9483], ["Si", 0.098, 0.2502, 0.8099], ["O", 0.7846, 0.8222, 0.681], ["Si", 0.8667, 0.2256, 0.8603], ["N", 0.6327, 0.4428, 0.714], ["Si", 0.4838, 0.6504, 0.5699], ["Si", 0.3762, 0.5171, 0.8842], ["N", 0.6119, 0.8225, 0.6346], ["N", 0.4279, 0.7842, 0.5761], ["O", 0.4134, 0.1035, 0.7478], ["Si", 0.1138, 0.9697, 0.8027], ["Si", 0.8632, 0.0347, 0.6262], ["Si", 0.2644, 0.2385, 0.6389], ["N", 0.3913, 0.8031, 0.8574], ["O", 0.5225, 0.408, 0.4746], ["Si", 0.394, 0.5459, 0.7937], ["O", 0.7596, 0.2796, 0.5864], ["N", 0.7844, 0.7279, 0.9016], ["Si", 0.8911, 0.8239, 0.7881], ["O", 0.7779, 0.2096, 0.8262], ["N", 0.8501, 0.0569, 0.5806], ["N", 0.6991, 0.1721, 0.523], ["N", 0.4201, 0.9301, 0.8041], ["N", 0.8701, 0.5306, 0.9423], ["O", 0.1343, 0.5469, 0.4552], ["N", 0.4317, 0.1832, 0.5423], ["N", 0.4841, 0.1492, 0.9186], ["O", 0.2838, 0.5599, 0.7668], ["O", 0.1323, 0.2717, 0.6432], ["O", 0.4737, 0.8698, 0.4385], ["Si", 0.748, 0.6106, 0.9273], ["Si", 0.9974, 0.6176, 0.9451], ["Si", 0.4884, 0.7964, 0.8168], ["O", 0.0138, 0.9312, 0.491], ["O", 0.2062, 0.32, 0.8258], ["N", 0.8411, 0.03, 0.7161], ["O", 0.9361, 0.9045, 0.9042], ["Si", 0.7382, 0.9837, 0.7422], ["N", 0.0038, 0.8991, 0.7951], ["Si", 0.2322, 0.5506, 0.7238], ["N", 0.2383, 0.4805, 0.8936], ["Si", 0.0785, 0.8351, 0.5215], ["Si", 0.5508, 0.3717, 0.7413], ["N", 0.2242, 0.424, 0.7068], ["N", 0.7767, 0.9802, 0.5092], ["Si", 0.514, 0.4481, 0.5179], ["O", 0.9345, 0.9178, 0.6374], ["N", 0.9974, 0.2611, 0.8425], ["O", 0.8962, 0.4816, 0.7479], ["N", 0.6246, 0.9351, 0.7113], ["N", 0.507, 0.5956, 0.5239], ["Si", 0.3424, 0.2731, 0.5189], ["O", 0.4293, 0.9593, 0.6332], ["Si", 0.6283, 0.489, 0.6709], ["O", 0.3565, 0.0293, 0.8732], ["N", 0.632, 0.6332, 0.4519], ["Si", 0.7416, 0.0564, 0.5536], ["N", 0.2721, 0.2971, 0.4774], ["N", 0.4832, 0.5237, 0.6592], ["N", 0.8641, 0.3514, 0.8862], ["Si", 0.9183, 0.7749, 0.9151], ["Si", 0.6868, 0.6987, 0.6265], ["O", 0.0727, 0.4716, 0.8441], ["O", 0.8441, 0.2642, 0.7578], ["O", 0.7708, 0.0038, 0.9415], ["O", 0.1125, 0.153, 0.4633], ["Si", 0.9343, 0.3982, 0.4958], ["Si", 0.3282, 0.0399, 0.6479], ["Si", 0.5682, 0.3751, 0.8104], ["N", 0.1901, 0.5561, 0.5339], ["N", 0.4541, 0.4254, 0.9108], ["Si", 0.8286, 0.9915, 0.9008], ["O", 0.4763, 0.3046, 0.9719], ["O", 0.801, 0.4953, 0.5884], ["N", 0.6248, 0.2948, 0.7761], ["N", 0.5313, 0.6994, 0.7156], ["N", 0.4834, 0.4425, 0.7792], ["Si", 0.3634, 0.2013, 0.72], ["O", 0.8197, 0.7292, 0.6184], ["O", 0.0599, 0.3328, 0.7693], ["N", 0.3411, 0.1642, 0.6732], ["O", 0.9154, 0.3566, 0.6335]]}, "structure_after_r2scan": {"lattice_angstrom": [[12.012, 0.0, 0.0], [0.0, 12.012, 0.0], [0.0, 0.0, 34.984]], "sites_fractional": [["In", 0.025, 0.0057, 0.4381], ["In", 0.2589, 0.2819, 0.4213], ["In", 0.9911, 0.4763, 0.4207], ["In", 0.2885, 0.7727, 0.4402], ["In", 0.5238, 0.0134, 0.417], ["In", 0.773, 0.2575, 0.4254], ["In", 0.5288, 0.4966, 0.4262], ["In", 0.7277, 0.7334, 0.4291], ["P", 0.1251, 0.3741, 0.3779], ["As", 0.3776, 0.1364, 0.3847], ["P", 0.1414, 0.8751, 0.3955], ["As", 0.3734, 0.6196, 0.3917], ["P", 0.6373, 0.3685, 0.3833], ["As", 0.8891, 0.1093, 0.3887], ["P", 0.6408, 0.8729, 0.3819], ["As", 0.876, 0.6298, 0.3863], ["In", 1.0, 0.2408, 0.3419], ["In", 0.2455, 0.9999, 0.3446], ["In", 0.0093, 0.7547, 0.3457], ["In", 0.2513, 0.5087, 0.3423], ["In", 0.5096, 0.2551, 0.3411], ["In", 0.7546, 0.0042, 0.3418], ["In", 0.5015, 0.7462, 0.3454], ["In", 0.7512, 0.5054, 0.3423], ["P", 0.125, 0.125, 0.3004], ["As", 0.375, 0.375, 0.3004], ["P", 0.125, 0.625, 0.3004], ["As", 0.375, 0.875, 0.3004], ["P", 0.625, 0.125, 0.3004], ["As", 0.875, 0.375, 0.3004], ["P", 0.625, 0.625, 0.3004], ["As", 0.875, 0.875, 0.3004], ["In", 0.004, 0.0, 0.2575], ["In", 0.246, 0.25, 0.2575], ["In", 0.004, 0.5, 0.2575], ["In", 0.246, 0.75, 0.2575], ["In", 0.504, 0.0, 0.2575], ["In", 0.746, 0.25, 0.2575], ["In", 0.504, 0.5, 0.2575], ["In", 0.746, 0.75, 0.2575], ["P", 0.125, 0.375, 0.2146], ["As", 0.375, 0.125, 0.2146], ["P", 0.125, 0.875, 0.2146], ["As", 0.375, 0.625, 0.2146], ["P", 0.625, 0.375, 0.2146], ["As", 0.875, 0.125, 0.2146], ["P", 0.625, 0.875, 0.2146], ["As", 0.875, 0.625, 0.2146], ["In", 0.004, 0.25, 0.1717], ["In", 0.246, 0.0, 0.1717], ["In", 0.004, 0.75, 0.1717], ["In", 0.246, 0.5, 0.1717], ["In", 0.504, 0.25, 0.1717], ["In", 0.746, 0.0, 0.1717], ["In", 0.504, 0.75, 0.1717], ["In", 0.746, 0.5, 0.1717], ["P", 0.125, 0.125, 0.1288], ["As", 0.375, 0.375, 0.1288], ["P", 0.125, 0.625, 0.1288], ["As", 0.375, 0.875, 0.1288], ["P", 0.625, 0.125, 0.1288], ["As", 0.875, 0.375, 0.1288], ["P", 0.625, 0.625, 0.1288], ["As", 0.875, 0.875, 0.1288], ["In", 0.001, 0.0013, 0.0859], ["In", 0.2458, 0.2474, 0.0859], ["In", 0.0029, 0.5007, 0.0894], ["In", 0.2445, 0.7556, 0.0824], ["In", 0.4966, 0.0001, 0.0838], ["In", 0.7487, 0.2488, 0.087], ["In", 0.4937, 0.5128, 0.085], ["In", 0.7374, 0.7569, 0.0846], ["P", 0.1072, 0.3673, 0.0481], ["As", 0.3503, 0.108, 0.0407], ["P", 0.1327, 0.899, 0.0404], ["As", 0.3716, 0.6313, 0.0341], ["P", 0.6352, 0.3909, 0.0477], ["As", 0.8626, 0.1175, 0.0423], ["P", 0.6123, 0.8717, 0.0367], ["As", 0.8804, 0.6296, 0.0483], ["In", 0.0056, 0.2324, 0.0004], ["In", 0.1717, 0.0673, 0.9813], ["In", 0.9914, 0.7808, 0.009], ["In", 0.211, 0.5026, 0.0056], ["In", 0.5034, 0.2463, 0.0252], ["In", 0.7149, 0.0219, 0.997], ["In", 0.5242, 0.7351, 0.9852], ["In", 0.7687, 0.4987, 0.0034], ["Si", 0.5354, 0.6549, 0.7638], ["Si", 0.8415, 0.7829, 0.6544], ["Si", 0.7891, 0.5861, 0.7564], ["O", 0.3995, 0.6083, 0.894], ["O", 0.0236, 0.3274, 0.5081], ["O", 0.4833, 0.7775, 0.9312], ["N", 0.3504, 0.3922, 0.5314], ["Si", 0.6857, 0.1971, 0.7856], ["O", 0.2641, 0.6055, 0.6954], ["Si", 0.3248, 0.9636, 0.7636], ["N", 0.6607, 0.5991, 0.7676], ["Si", 0.4658, 0.0473, 0.5396], ["Si", 0.6881, 0.7807, 0.8609], ["Si", 0.7538, 0.3693, 0.6148], ["N", 0.8953, 0.1212, 0.655], ["Si", 0.355, 0.4559, 0.6274], ["Si", 0.6517, 0.0624, 0.4888], ["N", 0.3205, 0.1895, 0.928], ["O", 0.1574, 0.9196, 0.8364], ["N", 0.5767, 0.6157, 0.5905], ["Si", 0.4785, 0.8242, 0.7276], ["O", 0.094, 0.7935, 0.7189], ["Si", 0.2682, 0.4921, 0.5491], ["N", 0.5491, 0.7569, 0.8535], ["Si", 0.9913, 0.7017, 0.7206], ["Si", 0.1307, 0.4391, 0.9338], ["O", 0.3678, 0.7254, 0.6511], ["O", 0.6931, 0.9963, 0.6453], ["N", 0.0113, 0.3711, 0.9185], ["N", 0.0603, 0.0977, 0.7962], ["O", 0.1972, 0.9407, 0.6734], ["O", 0.3993, 0.2841, 0.7236], ["Si", 0.3015, 0.8463, 0.5441], ["O", 0.5645, 0.7884, 0.5033], ["O", 0.7374, 0.8722, 0.7693], ["O", 0.7796, 0.7533, 0.827], ["N", 0.291, 0.4874, 0.834], ["Si", 0.8501, 0.8737, 0.5078], ["O", 0.5748, 0.0154, 0.5663], ["O", 0.0145, 0.0534, 0.7183], ["N", 0.1792, 0.9622, 0.756], ["O", 0.8034, 0.3454, 0.5217], ["Si", 0.3449, 0.3244, 0.9403], ["Si", 0.428, 0.8172, 0.6239], ["O", 0.8628, 0.3242, 0.9766], ["N", 0.5971, 0.4039, 0.5433], ["Si", 0.113, 0.2264, 0.4993], ["Si", 0.8271, 0.6343, 0.5059], ["N", 0.5126, 0.0052, 0.4935], ["Si", 0.6397, 0.8937, 0.6691], ["O", 0.965, 0.6568, 0.8992], ["N", 0.4253, 0.6501, 0.7966], ["Si", 0.952, 0.253, 0.6571], ["Si", 0.6927, 0.2918, 0.5413], ["N", 0.8217, 0.7557, 0.4818], ["N", 0.338, 0.8189, 0.4978], ["Si", 0.6601, 0.5244, 0.5632], ["N", 0.0798, 0.5465, 0.9621], ["O", 0.1601, 0.8507, 0.5464], ["Si", 0.961, 0.362, 0.872], ["Si", 0.5561, 0.4005, 0.896], ["Si", 0.0732, 0.5785, 0.4999], ["N", 0.8745, 0.377, 0.4501], ["Si", 0.1652, 0.4282, 0.8463], ["Si", 0.3183, 0.0492, 0.9175], ["Si", 0.2911, 0.9136, 0.8466], ["O", 0.6048, 0.2834, 0.916], ["Si", 0.0937, 0.3099, 0.7262], ["O", 0.5284, 0.8001, 0.7724], ["O", 0.7006, 0.9152, 0.8707], ["O", 0.6646, 0.6291, 0.9735], ["Si", 0.894, 0.0727, 0.7004], ["Si", 0.1067, 0.0827, 0.7503], ["O", 0.6251, 0.5028, 0.9165], ["N", 0.2366, 0.1053, 0.6107], ["O", 0.6097, 0.159, 0.9819], ["Si", 0.5857, 0.6544, 0.4992], ["O", 0.0578, 0.5869, 0.7246], ["O", 0.9328, 0.7123, 0.6783], ["Si", 0.4453, 0.7362, 0.8892], ["N", 0.3401, 0.9805, 0.5527], ["N", 0.2461, 0.9631, 0.9449], ["O", 0.6608, 0.1067, 0.4451], ["N", 0.2332, 0.3815, 0.962], ["Si", 0.8848, 0.3329, 0.7459], ["Si", 0.2752, 0.1053, 0.564], ["O", 0.6441, 0.5914, 0.6636], ["N", 0.1761, 0.1989, 0.7377], ["N", 0.7038, 0.6085, 0.5259], ["O", 0.9243, 0.8181, 0.5447], ["O", 0.648, 0.0734, 0.773], ["O", 0.8209, 0.0985, 0.8874], ["Si", 0.8737, 0.3799, 0.9344], ["N", 0.3416, 0.8666, 0.727], ["N", 0.9147, 0.7352, 0.9602], ["N", 0.9582, 0.2881, 0.7059], ["N", 0.3454, 0.5362, 0.5882], ["N", 0.9297, 0.538, 0.5056], ["N", 0.8817, 0.6953, 0.7555], ["N", 0.5712, 0.4177, 0.85], ["O", 0.2856, 0.3415, 0.6264], ["O", 0.0712, 0.7164, 0.4969], ["Si", 0.1992, 0.8764, 0.715], ["Si", 0.4675, 0.8674, 0.4849], ["N", 0.1881, 0.1966, 0.5406], ["Si", 0.3913, 0.6301, 0.6834], ["O", 0.6412, 0.3878, 0.639], ["Si", 0.5369, 0.206, 0.9458], ["Si", 0.0483, 0.2317, 0.8115], ["O", 0.7393, 0.8094, 0.6832], ["Si", 0.8182, 0.2132, 0.8631], ["N", 0.5926, 0.4101, 0.7123], ["Si", 0.4471, 0.636, 0.5702], ["Si", 0.3354, 0.4967, 0.8817], ["N", 0.5665, 0.806, 0.637], ["N", 0.3899, 0.7695, 0.5767], ["O", 0.3653, 0.0857, 0.7491], ["Si", 0.0626, 0.9532, 0.8063], ["Si", 0.8204, 0.0183, 0.6279], ["Si", 0.2187, 0.2225, 0.64], ["N", 0.3462, 0.7925, 0.8606], ["O", 0.4896, 0.3981, 0.4728], ["Si", 0.3462, 0.534, 0.7925], ["O", 0.7256, 0.2688, 0.5857], ["N", 0.7443, 0.7108, 0.902], ["Si", 0.8418, 0.8074, 0.7888], ["O", 0.7246, 0.2011, 0.8303], ["N", 0.8153, 0.043, 0.5821], ["N", 0.6684, 0.1622, 0.5233], ["N", 0.3699, 0.9119, 0.8051], ["N", 0.8379, 0.5215, 0.9441], ["O", 0.1103, 0.5369, 0.4581], ["N", 0.3989, 0.1732, 0.5436], ["N", 0.4389, 0.1199, 0.9288], ["O", 0.2371, 0.5474, 0.7656], ["O", 0.0861, 0.2538, 0.6446], ["O", 0.4511, 0.8623, 0.4384], ["Si", 0.7115, 0.5969, 0.9299], ["Si", 0.9653, 0.6082, 0.944], ["Si", 0.4404, 0.7825, 0.8185], ["O", 0.9835, 0.9164, 0.4912], ["O", 0.1582, 0.3001, 0.8269], ["N", 0.7834, 0.0269, 0.7169], ["O", 0.8957, 0.8876, 0.8989], ["Si", 0.6874, 0.9725, 0.7441], ["N", 0.9557, 0.8801, 0.7972], ["Si", 0.1825, 0.5323, 0.7233], ["N", 0.1989, 0.4611, 0.8926], ["Si", 0.0468, 0.8242, 0.5228], ["Si", 0.5044, 0.3535, 0.7413], ["N", 0.1721, 0.4041, 0.7081], ["N", 0.7469, 0.9706, 0.5101], ["Si", 0.481, 0.4388, 0.5165], ["O", 0.8901, 0.9016, 0.6396], ["N", 0.9492, 0.2441, 0.8446], ["O", 0.8473, 0.4633, 0.7496], ["N", 0.5761, 0.921, 0.7125], ["N", 0.4743, 0.5859, 0.5234], ["Si", 0.309, 0.26, 0.5198], ["O", 0.3828, 0.9417, 0.6349], ["Si", 0.5841, 0.4697, 0.6713], ["O", 0.3164, 0.0226, 0.8722], ["N", 0.6101, 0.6252, 0.4531], ["Si", 0.7087, 0.0464, 0.5547], ["N", 0.2388, 0.2654, 0.4774], ["N", 0.4392, 0.5061, 0.6606], ["N", 0.8248, 0.3372, 0.8901], ["Si", 0.8804, 0.7602, 0.9126], ["Si", 0.6422, 0.6827, 0.6291], ["O", 0.0277, 0.4538, 0.8455], ["O", 0.796, 0.2469, 0.7622], ["O", 0.7414, 0.9745, 0.9432], ["O", 0.0531, 0.1348, 0.4733], ["Si", 0.9064, 0.3899, 0.4968], ["Si", 0.2821, 0.0235, 0.6493], ["Si", 0.5324, 0.3827, 0.809], ["N", 0.1537, 0.5459, 0.5371], ["N", 0.4138, 0.3993, 0.9057], ["Si", 0.7866, 0.9729, 0.9003], ["O", 0.4566, 0.3028, 0.9693], ["O", 0.7655, 0.4832, 0.5888], ["N", 0.5764, 0.2836, 0.7789], ["N", 0.4808, 0.6818, 0.7171], ["N", 0.4444, 0.4402, 0.7766], ["Si", 0.3131, 0.1837, 0.722], ["O", 0.7742, 0.7138, 0.6207], ["O", 0.0101, 0.3138, 0.7712], ["N", 0.2932, 0.148, 0.6747], ["O", 0.8721, 0.3434, 0.6356]]}, "definitions": "The barrier for holes is the channel's valence edge less the insulator's, and that for electrons is the insulator's conduction edge less the channel's. By our own rule, the glass's valence edge passes over one filled level for every 20 anions, which in oxides usually puts it 0.2 to 0.7 eV under the highest, and with nitrogen can put it further. Its conduction edge passes over up to as many empty levels that are spread over fewer than ten atoms.", "run_times": ["r²SCAN and HSE06 on the channel's crystal in our DFT code (8 atoms): 118 s on 16 vCPUs (AMD EPYC).", "melt, quench and vibrations of the glass with PET-MAD, 6 runs (125 atoms): 1,807 to 3,124 s each on 4 vCPUs (AMD EPYC).", "r²SCAN relaxation of the glass in our DFT code, 5 runs (125 atoms): 89 to 434 s each on 16 vCPUs (AMD EPYC).", "levels of the glass in our DFT code, once with HSE06 and twice with dielectric-dependent PBE0, 5 runs (125 atoms): 281 to 481 s each on 16 vCPUs (AMD EPYC, Intel Xeon).", "r²SCAN relaxation of the glass in our DFT code, with no result: 279 s on 16 vCPUs (AMD EPYC).", "melt and quench of the insulator on the channel with PET-MAD, 10 runs (277 atoms): 566 to 2,884 s each on 16 vCPUs (AMD EPYC, Intel Xeon).", "r²SCAN relaxation of the stack in our DFT code, 10 runs (277 atoms): 284 to 769 s each on 16 vCPUs (AMD EPYC, Intel Xeon)."]}